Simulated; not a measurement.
{"formula": "Cu2MgGeTe4", "space_group": "I-42m", "property": "shifts of the vibrations at Γ with pressure", "method": {"name": "harmonic modes at Γ, from force constants by displacements in r²SCAN+rVV10, in cells with 1% less and more volume, with the shape and atoms relaxed", "program": "The DFT code, with our own scripts for the modes and their slopes", "known_error": "In our tests on 14 insulators without moments, half of 62 measured slopes, all under 10 cm⁻¹ per GPa, were met within 0.4, and nine in ten within 1.1."}, "notes": ["A Grüneisen parameter is −d ln ν/d ln V, and a slope is that times the frequency over the bulk modulus, both at zero pressure and 0 K.", "Under 50 cm⁻¹ neither a Grüneisen parameter nor a slope counts as a value, since a small error in the forces can change them much.", "In our tests, two codes' Grüneisen parameters differed by up to 0.15 for lines above 170 cm⁻¹, and mostly by up to 0.4 for those from 90 to 150, and none under 90 was compared. For a line near 90 cm⁻¹ that pressure softens fast, they were −5.9 and −4.4.", "Polar modes are taken at their transverse frequencies.", "The values leave out spin–orbit coupling.", "The remaining notes are on the crystal's structure and ground state.", "The ground state's two gaps alone don't show whether spin–orbit coupling has inverted the bands.", "r²SCAN+rVV10 puts Cu's and Ag's filled d levels too high, so such a compound's gap is typically 0.6 to 1.1 eV too narrow, and can close.", "With spin–orbit coupling a gap in r²SCAN+rVV10 is usually too narrow, unless the bands are inverted, so it needn't be nearer the real one than the gap without."], "values": {"highest_mode_slope_cm-1_per_GPa": 7.3, "highest_mode_gruneisen_parameter": 1.45, "least_gruneisen_parameter_of_modes_from_50_cm-1": -0.4, "modes": [{"frequency_cm-1": 47, "symmetry": "E", "allowed_in": "Raman and infrared", "gruneisen_parameter": null, "slope_cm-1_per_GPa": null, "kinetic_energy_and_motion": "Te 67%, Cu 21%"}, {"frequency_cm-1": 64, "symmetry": "B1", "allowed_in": "Raman", "gruneisen_parameter": -0.2, "slope_cm-1_per_GPa": -0.2, "kinetic_energy_and_motion": "Cu 60%, Te 40%"}, {"frequency_cm-1": 76, "symmetry": "E", "allowed_in": "Raman and infrared", "gruneisen_parameter": -0.4, "slope_cm-1_per_GPa": -0.5, "kinetic_energy_and_motion": "Te 63%, Cu 23%"}, {"frequency_cm-1": 83, "symmetry": "B2", "allowed_in": "Raman and infrared", "gruneisen_parameter": -0.2, "slope_cm-1_per_GPa": -0.4, "kinetic_energy_and_motion": "Te 71%, Ge 16%"}, {"frequency_cm-1": 127, "symmetry": "A1", "allowed_in": "Raman", "gruneisen_parameter": 1.2, "slope_cm-1_per_GPa": 3.0, "kinetic_energy_and_motion": "Te 100%"}, {"frequency_cm-1": 136, "symmetry": "A2", "allowed_in": "neither Raman nor infrared", "gruneisen_parameter": 1.7, "slope_cm-1_per_GPa": 4.3, "kinetic_energy_and_motion": "Te 100%"}, {"frequency_cm-1": 141, "symmetry": "A1", "allowed_in": "Raman", "gruneisen_parameter": 1.5, "slope_cm-1_per_GPa": 4.1, "kinetic_energy_and_motion": "Te 100%"}, {"frequency_cm-1": 144, "symmetry": "B2", "allowed_in": "Raman and infrared", "gruneisen_parameter": 2.0, "slope_cm-1_per_GPa": 5.6, "kinetic_energy_and_motion": "Cu 83%, Te 16%; stretches Cu–Te"}, {"frequency_cm-1": 157, "symmetry": "E", "allowed_in": "Raman and infrared", "gruneisen_parameter": 2.3, "slope_cm-1_per_GPa": 6.9, "kinetic_energy_and_motion": "Cu 78%, Te 19%; stretches Cu–Te"}, {"frequency_cm-1": 172, "symmetry": "B1", "allowed_in": "Raman", "gruneisen_parameter": 2.26, "slope_cm-1_per_GPa": 7.4, "kinetic_energy_and_motion": "Te 60%, Cu 40%; stretches Cu–Te"}, {"frequency_cm-1": 176, "symmetry": "E", "allowed_in": "Raman and infrared", "gruneisen_parameter": 2.48, "slope_cm-1_per_GPa": 8.3, "kinetic_energy_and_motion": "Cu 61%, Te 39%; stretches Cu–Te"}, {"frequency_cm-1": 210, "symmetry": "E", "allowed_in": "Raman and infrared", "gruneisen_parameter": 1.36, "slope_cm-1_per_GPa": 5.4, "kinetic_energy_and_motion": "Ge 69%, Te 30%; stretches Ge–Te"}, {"frequency_cm-1": 220, "symmetry": "B2", "allowed_in": "Raman and infrared", "gruneisen_parameter": 1.61, "slope_cm-1_per_GPa": 6.7, "kinetic_energy_and_motion": "Ge 63%, Te 31%; stretches Ge–Te"}, {"frequency_cm-1": 243, "symmetry": "E", "allowed_in": "Raman and infrared", "gruneisen_parameter": 1.83, "slope_cm-1_per_GPa": 8.4, "kinetic_energy_and_motion": "Mg 87%"}, {"frequency_cm-1": 267, "symmetry": "B2", "allowed_in": "Raman and infrared", "gruneisen_parameter": 1.45, "slope_cm-1_per_GPa": 7.3, "kinetic_energy_and_motion": "Mg 77%"}], "bulk_modulus_GPa": 53, "percent_change_of_axes_for_1_percent_of_volume": {"a": 0.32, "c": 0.36}}, "structure": {"cell": {"a": 6.142, "c": 11.887}, "sites": [["Cu", "4d", 0, 0.5, 0.25], ["Mg", "2a", 0, 0, 0], ["Ge", "2b", 0, 0, 0.5], ["Te", "8i", 0.2379, 0.2379, 0.3636]], "relaxed_in": "r²SCAN+rVV10", "starting_structure": "a calculated one from the Alexandria database"}, "ground_state": {"method": "r²SCAN+rVV10", "program": "dft", "energy_above_hull_meV_per_atom": 31, "magnetic_order": "none"}, "notes_on_the_results": {"notes": ["A separate calculation of its harmonic spectrum, by frozen waves, found no imaginary mode at its own wavevectors."]}, "run_times": {"this_property": ["r²SCAN+rVV10 relaxation in a fixed cell, 5 runs (8 atoms, 200 k-points): from 6 s (2 steps) to 14 s (3 steps) on 16 vCPUs, summing to 52 s.", "r²SCAN+rVV10 finite-difference Γ-point phonons with their ground state, 4 runs (8 atoms): from 66 s (200 k-points) to 4.5 min (800 k-points) on 16 vCPUs (AMD EPYC), summing to 13 min.", "Together these used 3.7 vCPU-hours."]}}